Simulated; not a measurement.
{"title": "The residual resistivity of Al3Li (L12) with Li on sites of Al, 5.8 for each 100 of all its sites, which is 8% of its Al sites", "composition, at.%": {"Li": 30.8, "Al": 69.2}, "the perfect crystal": "Al3Li (L12), Pm-3m (221)", "series": ["The residual resistivity of Al3Li (L12) with Li on sites of Al", "The residual resistivity of Al3Li (L12) with defects, about 6 for each 100 of all the crystal's sites", "The residual resistivity of aluminides with the other element on sites of Al, about 6 for each 100 of all the crystal's sites"], "method": "The Kubo–Greenwood formula, summed by our own script on the levels and velocities of plane-wave PAW DFT in VASP 6.6.1, in r²SCAN, PBEsol and LDA, all on structures that PBEsol relaxed at 400 eV on 2×2×2 k-points. Each method has one self-consistent run on each cell, on 8 other inequivalent k-points, at 400 eV, with a Gaussian smearing of 0.1 eV and the PBE PAW datasets Li and Al. The runs have no spin, and no moments were tried. A periodic cell conducts perfectly by itself, so each one's conductivity, as a mean over directions, was summed with an added scattering rate η of 0.1 to 0.5 eV (a Lorentzian's half width), and fitted to 1/(ρ + aη) + cη. The result is the cells' mean ρ, and the extrapolation is our own. The atoms are at rest, so it leaves out phonons, as well as grain boundaries, surfaces, spin–orbit coupling and localisation beyond the cell.", "structures found by": "Three supercells of different shapes each had 52 Li and 156 Al sites. In each, 12 random Al atoms were replaced by Li. Each cell was shaken and relaxed on the learned potential PET-MAD, and PBEsol then relaxed its atoms and its cell. The disorder is frozen in, and wasn't annealed. We didn't calculate whether the crystal would hold so much, or would hold it in this form, so a real film may instead have other defects, clusters or a second phase.", "our tests": "We compared about 680 of our results with about 3 defects for each 100 sites, in PBEsol, with the dilute limit by another method and program, which they needn't match exactly. In hosts with ample carriers, about 530 defects with no spin gave a median of 0.99 times that limit, with four fifths between 0.78 and 1.22 times, and all between 0.3 and 2.5. Another 70 weak scatterers, whose limit is under 5 µΩ·cm, gave 0.8 to 2.3 times, and 34 that were run with spin 0.2 to 1.9. In semimetals and other hosts with few carriers, 46 gave 0.1 to 3.3 times. That leaves out the cases that we call unresolved and ten whose guests lay in another place, and no larger amount was compared. The functionals share these errors, so their spread is no bound on them.", "lab check": "This method narrowly passed its lab check on crystals. r²SCAN (or PBEsol, for three with moments) was off by a factor of 1.32 on average, where our limit for passing is 1.35, against the measured residual resistivities of 21 crystals with 2 to 26% of vacancies or solutes. It gave 0.6 to 1.3 times the measured value, but 3.5 times for one nitride whose perfect crystal is unstable. It put in the right order all ten pairs that differ only in amount, and whose measured values differ by over 20%. None had interstitials or exchanged atoms, and none was of NiAl, TiN, Ru, Mo, Rh or Ir.", "results": {"r²SCAN": {"the residual resistivity, in µΩ·cm": 17.2, "the same from each cell alone, µΩ·cm": [15.4, 18.9, 17.2], "the same from η of 0.2 to 0.6 eV, µΩ·cm": 18.4, "the same for the perfect crystal, which should give zero, µΩ·cm": 0.1, "states at the Fermi level, per eV and atom": 0.31, "the perfect crystal's states there": 0.32}, "PBEsol": {"the residual resistivity, in µΩ·cm": 16.1, "the same from each cell alone, µΩ·cm": [14.4, 17.9, 16.0], "the same from η of 0.2 to 0.6 eV, µΩ·cm": 17.4, "the same for the perfect crystal, which should give zero, µΩ·cm": 0.1, "states at the Fermi level, per eV and atom": 0.34, "the perfect crystal's states there": 0.33}, "LDA": {"the residual resistivity, in µΩ·cm": 16.0, "the same from each cell alone, µΩ·cm": [14.2, 17.8, 16.0], "the same from η of 0.2 to 0.6 eV, µΩ·cm": 17.3, "the same for the perfect crystal, which should give zero, µΩ·cm": 0.1, "states at the Fermi level, per eV and atom": 0.34, "the perfect crystal's states there": 0.32}}, "the methods' range, as % of their mean": 7, "the resistivity over the number of defects for each 100 of all the sites, µΩ·cm": {"r²SCAN": 3.0, "PBEsol": 2.8, "LDA": 2.8}, "each element's rough share of the states at the Fermi level within the atoms' spheres, in r²SCAN, %": {"Li": 16, "Al": 84}, "the relaxed cells, in PBEsol": {"density, g/cm³": 2.15, "the perfect crystal's density, g/cm³": 2.28, "swelling over the perfect crystal with as many sites, % by volume (unsure by 0.5 points or more)": 0.4, "the largest principal strain of any cell against the perfect crystal, at equal volumes, % (unsure by up to 2 points)": 0.3, "rms move of the atoms from their sites, Å": 0.03, "shortest and typical distance from an atom of the first element to the nearest of the second, Å": {"Li–Li": [2.74, 2.83], "Li–Al": [2.76, 2.81], "Al–Al": [2.77, 2.81]}}, "the first cell": {"vectors, Å": [[0.004, -12.032, -8.019], [-0.001, -8.02, 12.026], [-15.999, 0.003, 0.003]], "atoms, Å": [["Li", -11.97, -16.05, 0.0], ["Li", -12.0, -16.05, 4.02], ["Li", -9.97, -16.04, 6.01], ["Li", -12.0, -12.05, -3.98], ["Li", -12.01, -12.04, 0.0], ["Li", -12.02, -12.03, 3.99], ["Li", -11.99, -11.99, 8.01], ["Li", -11.98, -8.01, -4.0], ["Li", -12.0, -8.0, -0.02], ["Li", -12.0, -8.02, 3.97], ["Li", -11.99, -8.04, 8.01], ["Li", -11.97, -3.99, 0.02], ["Li", -11.98, -4.02, 4.01], ["Li", -9.98, -16.04, -2.0], ["Li", -12.0, -12.04, -8.0], ["Li", -8.01, -16.03, 0.03], ["Li", -8.01, -16.03, 4.02], ["Li", -6.03, -16.04, 6.02], ["Li", -7.99, -12.05, -4.0], ["Li", -7.99, -12.02, 0.01], ["Li", -8.0, -10.02, 2.0], ["Li", -7.99, -11.99, 4.0], ["Li", -7.99, -11.99, 8.02], ["Li", -6.0, -3.99, -2.03], ["Li", -8.01, -8.05, -4.02], ["Li", -8.01, -8.04, -0.02], ["Li", -7.98, -8.03, 3.99], ["Li", -6.01, -6.03, 4.0], ["Li", -8.0, -8.02, 8.05], ["Li", -8.0, -4.01, -0.02], ["Li", -7.99, -4.03, 4.01], ["Li", -8.01, -0.02, 0.01], ["Li", -4.01, -16.04, 0.03], ["Li", -4.0, -16.04, 4.03], ["Li", -4.0, -12.05, -3.98], ["Li", -4.0, -12.04, -0.01], ["Li", -3.99, -12.02, 4.02], ["Li", -4.02, -12.0, 7.99], ["Li", -4.01, -8.05, -4.02], ["Li", -3.99, -8.03, -0.03], ["Li", -4.01, -8.01, 4.0], ["Li", -4.01, -8.01, 8.03], ["Li", -4.01, -4.0, -0.01], ["Li", -2.0, -2.0, 0.0], ["Li", -4.03, -4.03, 4.03], ["Li", -3.98, -12.03, -8.0], ["Li", -15.99, -16.07, -0.01], ["Li", -15.99, -16.05, 4.03], ["Li", 0.0, -12.05, -3.97], ["Li", -15.99, -12.05, -0.01], ["Li", -15.99, -12.04, 4.0], ["Li", -15.99, -12.01, 7.99], ["Li", -14.0, -10.01, 8.01], ["Li", -0.01, -8.01, -4.01], ["Li", -13.98, -7.99, -2.01], ["Li", -0.01, -5.96, -2.0], ["Li", -0.01, -7.99, 0.0], ["Li", 0.0, -8.0, 3.98], ["Li", 0.0, -6.02, 5.99], ["Li", -15.99, -8.02, 7.99], ["Li", -0.02, -3.99, 0.02], ["Li", -15.99, -4.03, 4.04], ["Li", 0.0, -12.03, -8.0], ["Li", -14.0, -18.06, 4.02], ["Al", -10.0, -14.02, -0.01], ["Al", -10.01, -16.04, 2.01], ["Al", -12.0, -14.02, 2.0], ["Al", -10.0, -14.01, 4.0], ["Al", -11.98, -14.01, 6.01], ["Al", -10.01, -10.05, -4.01], ["Al", -10.01, -11.99, -2.01], ["Al", -12.0, -10.03, -1.98], ["Al", -10.02, -10.01, 0.0], ["Al", -10.02, -12.03, 2.0], ["Al", -12.01, -10.03, 1.98], ["Al", -10.03, -10.02, 4.0], ["Al", -9.98, -12.02, 6.01], ["Al", -12.01, -10.01, 5.97], ["Al", -10.02, -10.02, 8.01], ["Al", -9.97, -4.01, -2.01], ["Al", -12.0, -10.01, 10.05], ["Al", -9.99, -14.0, 8.0], ["Al", -10.01, -8.01, -2.04], ["Al", -12.0, -5.97, -2.01], ["Al", -9.98, -6.01, 0.0], ["Al", -10.02, -8.02, 1.99], ["Al", -12.0, -6.01, 2.0], ["Al", -9.96, -6.04, 4.01], ["Al", -9.99, -8.03, 6.02], ["Al", -11.95, -6.04, 6.0], ["Al", -9.99, -6.04, 8.03], ["Al", -9.99, -8.01, 10.03], ["Al", -12.02, -18.06, 1.98], ["Al", -10.01, -2.01, 0.0], ["Al", -10.0, -4.02, 2.02], ["Al", -12.01, -2.01, 2.03], ["Al", -9.99, -14.04, -3.99], ["Al", -11.98, -14.04, -2.0], ["Al", -10.03, -18.08, 4.01], ["Al", -9.98, -12.07, -5.99], ["Al", -11.98, -10.06, -5.98], ["Al", -5.99, -14.04, 0.01], ["Al", -5.99, -16.03, 2.06], ["Al", -8.0, -13.99, 2.01], ["Al", -5.99, -14.0, 4.02], ["Al", -8.0, -13.99, 6.01], ["Al", -5.99, -10.08, -4.0], ["Al", -6.0, -12.05, -2.01], ["Al", -7.99, -10.04, -1.99], ["Al", -5.97, -10.03, 0.0], ["Al", -5.97, -12.01, 2.01], ["Al", -5.97, -9.99, 4.01], ["Al", -6.01, -12.01, 6.04], ["Al", -8.0, -10.0, 5.99], ["Al", -5.99, -9.97, 8.02], ["Al", -7.99, -9.99, 10.03], ["Al", -6.01, -14.03, 8.01], ["Al", -6.01, -8.05, -2.06], ["Al", -7.99, -6.03, -2.03], ["Al", -6.01, -6.05, -0.06], ["Al", -5.97, -8.02, 1.95], ["Al", -7.99, -6.05, 1.97], ["Al", -6.01, -8.01, 6.05], ["Al", -7.99, -6.04, 6.05], ["Al", -6.01, -6.0, 8.06], ["Al", -6.0, -7.98, 10.05], ["Al", -8.0, -18.04, 2.02], ["Al", -5.98, -1.99, 0.01], ["Al", -6.0, -4.04, 1.95], ["Al", -8.0, -2.03, 2.01], ["Al", -5.99, -14.08, -4.02], ["Al", -6.03, -16.04, -1.97], ["Al", -8.01, -14.02, -2.0], ["Al", -6.0, -18.06, 4.03], ["Al", -6.01, -12.06, -6.01], ["Al", -8.0, -10.08, -6.0], ["Al", -2.0, -14.04, 0.01], ["Al", -1.99, -16.05, 2.01], ["Al", -4.0, -14.02, 2.01], ["Al", -2.0, -14.04, 4.01], ["Al", -2.02, -16.05, 6.02], ["Al", -4.0, -14.02, 6.02], ["Al", -1.99, -10.04, -4.02], ["Al", -1.99, -12.03, -1.99], ["Al", -3.99, -10.03, -2.0], ["Al", -1.99, -10.03, 0.0], ["Al", -1.99, -12.03, 2.0], ["Al", -3.98, -10.03, 1.99], ["Al", -1.98, -10.02, 4.0], ["Al", -2.02, -12.03, 5.99], ["Al", -3.99, -9.99, 5.99], ["Al", -1.98, -10.02, 7.98], ["Al", -2.05, -3.99, -2.04], ["Al", -4.0, -9.99, 10.0], ["Al", -2.02, -14.01, 8.02], ["Al", -2.0, -7.99, -2.01], ["Al", -4.03, -6.04, -2.04], ["Al", -2.04, -5.99, 0.0], ["Al", -1.99, -8.02, 1.99], ["Al", -4.0, -6.03, 1.98], ["Al", -2.06, -6.0, 4.0], ["Al", -2.02, -8.01, 6.0], ["Al", -4.04, -6.01, 6.06], ["Al", -2.02, -6.03, 8.03], ["Al", -2.01, -8.04, 10.01], ["Al", -3.98, -18.04, 2.01], ["Al", -2.01, -4.0, 2.04], ["Al", -3.99, -2.01, 2.04], ["Al", -2.0, -14.04, -3.96], ["Al", -2.02, -16.06, -1.98], ["Al", -4.0, -14.05, -1.98], ["Al", -1.97, -18.07, 4.02], ["Al", -2.01, -12.04, -5.97], ["Al", -4.01, -10.06, -6.0], ["Al", -13.99, -14.06, 0.02], ["Al", -13.99, -16.05, 1.99], ["Al", -15.99, -14.04, 2.01], ["Al", -13.99, -14.05, 4.02], ["Al", -13.97, -16.04, 6.07], ["Al", -0.01, -14.03, 6.03], ["Al", -14.0, -10.05, -3.96], ["Al", -13.99, -12.07, -1.98], ["Al", -15.99, -10.01, -1.99], ["Al", -14.01, -10.04, -0.02], ["Al", -14.01, -12.03, 1.98], ["Al", 0.0, -10.03, 1.98], ["Al", -14.01, -10.02, 3.97], ["Al", -13.98, -12.03, 5.97], ["Al", -15.98, -9.99, 5.97], ["Al", -13.98, -3.97, -1.98], ["Al", -0.01, -10.03, 10.01], ["Al", -13.96, -13.95, 7.98], ["Al", -13.96, -5.94, 0.01], ["Al", -14.01, -8.01, 1.95], ["Al", 0.0, -6.0, 2.0], ["Al", -13.97, -6.03, 4.0], ["Al", -13.96, -8.01, 5.96], ["Al", -13.96, -6.05, 7.99], ["Al", -14.0, -8.03, 10.03], ["Al", -15.98, -18.05, 1.97], ["Al", -14.02, -1.96, 0.04], ["Al", -13.99, -4.0, 2.02], ["Al", -0.01, -2.01, 2.05], ["Al", -14.0, -14.04, -4.01], ["Al", -13.94, -4.04, 6.01], ["Al", -15.99, -14.08, -1.99], ["Al", -13.99, -12.01, -5.96], ["Al", -15.99, -10.03, -5.98]]}, "run_times": ["relaxations with the learned potential PET-MAD, and not DFT, 4 runs (208 atoms): 29 to 39 s each on 4 vCPUs (AMD EPYC, Intel Xeon).", "PBEsol relaxation, in VASP, 4 runs (208 atoms): 136 to 393 s each on 32 vCPUs (AMD EPYC, Intel Xeon).", "r²SCAN single point with optical matrix elements, in VASP, 6 runs (208 atoms): 706 to 1,158 s each on 32 vCPUs (AMD EPYC, Intel Xeon).", "PBEsol single point with optical matrix elements, in VASP, 6 runs (208 atoms): 389 to 590 s each on 32 vCPUs (AMD EPYC, Intel Xeon).", "LDA single point with optical matrix elements, in VASP, 6 runs (208 atoms): 294 to 966 s each on 32 vCPUs (AMD EPYC, Intel Xeon)."]}